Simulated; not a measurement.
{"material": "amorphous Sn₇₇Zn₁₃W₁₀ oxide", "family": "amorphous oxide semiconductors", "design": {"base": "Sn", "second": "Zn", "second_percent": 13, "third": "W", "third_percent": 10, "fourth": null, "fourth_percent": 0}, "nominal_atomic_percent": {"O": 66.33, "Sn": 25.93, "W": 3.37, "Zn": 4.38}, "method": "One cell of this glass, which learned potentials quenched from the melt and DFT then relaxed. One cell's values scatter about the glass's. Springs kept the hot anions from pairing. So fast a quench leaves more disorder than a real glass has, and the composition may really crystallise or unmix. VASP then calculated the cells in r²SCAN+rVV10 at one k-point, without spin. A cell counts as relaxed if no force is over 0.15 eV/Å. A learned potential proposes how the ions follow a strain or a field, and directions in which it slides are pinned. That can leave one cell's modulus a fifth too high. The moduli are Voigt's averages, an upper bound. Neighbours are counted within 1.32 times the cation's usual distance to its three nearest anions, and their means are over the cations. The mean bond length averages each kind of bond's median. The formation energy is from the elements' crystals and molecules, whose runs had their own cutoff and k-meshes, with no correction. The electrons' responses are plain r²SCAN's. The spectrum is of independent electrons on a finer mesh, with the empty bands raised by HSE06's shift. Tauc's line is fitted where α is 30,000 to 200,000 per cm, and no gap is given where it ends well below the cells' lowest transitions. The index is at 633 nm, from ε∞ in a finite field, with that spectrum's dispersion.", "check_against_measurements": {"summary": "Against measurements on dense films and bulk glasses of oxides and oxynitrides, this method's mean error, and its root-mean-square error in a change, were: density 1% low and 5% (45 cases); Young's modulus 18% low and 21% (29 cases); index 1% high and 3% (34 cases); dielectric constant κ 3% low and 37% (76 cases); Tauc gap 13% low and 23% (31 cases, and 1 with no value). Over amorphous materials of all sorts, they were 1% high and 2% for 50 bond lengths, and 1% high and 13% for 53 coordination numbers. No formation energy or thermal conductivity was compared.", "properties": {"density": {"bar": "met", "least_change_taken_as_resolved": "12%"}, "Young's modulus": {"bar": "missed, with an error in a change of 21% (23% among films), against a bar of 11% and 64% for predicting no change", "least_change_taken_as_resolved": "26%"}, "refractive index": {"bar": "missed, with an error in a change of 4.1% among films, against a bar of 3.5% and 19% for predicting no change", "least_change_taken_as_resolved": "7%"}, "dielectric constant κ": {"bar": "missed, with an error in a change of 37% (45% among films), against a bar of 15% and 90% for predicting no change", "least_change_taken_as_resolved": "57%"}, "mean bond length": {"bar": "missed, with an error in a change of 2.7% among films, against a bar of 2% and 22% for predicting no change", "least_change_taken_as_resolved": "4%"}, "mean coordination number": {"bar": "missed, with an error in a change of 13% (15% among films), against a bar of 10% and 69% for predicting no change", "least_change_taken_as_resolved": "17%"}}}, "atoms_in_the_cell": {"O": 68, "Sn": 26, "W": 4, "Zn": 4}, "density_g_per_cm3": 6.525, "youngs_modulus_gpa": 109.473, "mean_coordination": 5.588, "mean_bond_length_angstrom": 2.033, "formation_energy_ev_per_atom": -1.787, "bulk_modulus_gpa": 105.807, "shear_modulus_gpa": 41.231, "failures": [], "structure_from_the_learned_potential": {"cubic_cell_side_angstrom": 10.975, "positions_angstrom": {"O": [[1.867, 8.317, 0.971], [6.954, 10.446, 7.331], [6.481, 0.667, 4.957], [1.619, 5.512, 1.281], [6.515, 7.624, 7.398], [0.863, 9.203, 4.106], [2.926, 8.01, 5.543], [9.883, 1.089, 0.383], [10.086, 10.736, 6.02], [3.425, 9.833, 3.287], [1.236, 6.269, 3.71], [6.718, 8.712, 9.742], [5.593, 5.236, 8.464], [0.231, 5.904, 9.726], [2.916, 5.382, 10.019], [1.567, 9.843, 6.981], [3.264, 3.419, 8.11], [0.341, 2.987, 9.39], [2.664, 3.56, 2.659], [9.949, 1.317, 3.3], [4.887, 6.803, 0.052], [10.922, 4.695, 7.296], [2.491, 5.825, 7.394], [4.079, 8.012, 8.085], [6.156, 8.789, 4.61], [5.844, 3.542, 6.099], [4.254, 10.124, 6.08], [3.282, 4.277, 5.105], [4.256, 9.82, 0.45], [4.582, 1.636, 0.771], [5.517, 1.508, 8.146], [7.581, 5.987, 10.336], [1.661, 0.892, 4.633], [3.58, 1.928, 5.985], [8.542, 9.99, 3.893], [9.743, 4.29, 3.003], [5.995, 10.68, 2.295], [8.23, 2.566, 8.615], [0.511, 10.842, 9.906], [9.068, 2.629, 5.914], [1.773, 8.35, 9.348], [4.252, 6.724, 2.818], [7.011, 5.721, 2.685], [9.925, 6.61, 1.4], [9.134, 7.325, 8.54], [8.665, 5.59, 5.138], [7.378, 2.191, 2.549], [8.711, 8.124, 6.176], [4.827, 6.267, 5.666], [8.058, 3.446, 0.326], [9.149, 10.504, 8.793], [6.445, 8.102, 1.671], [0.208, 3.049, 1.367], [5.146, 4.513, 1.394], [8.223, 4.922, 7.628], [5.673, 3.226, 10.108], [10.762, 9.737, 1.783], [4.041, 1.622, 3.473], [6.758, 0.602, 10.605], [2.002, 0.36, 0.967], [8.261, 9.871, 0.922], [3.006, 0.389, 9.247], [10.164, 8.573, 10.447], [0.941, 3.212, 4.508], [0.325, 1.715, 7.063], [0.225, 7.575, 6.476], [2.63, 2.838, 10.673], [9.875, 7.678, 3.608]], "Sn": [[10.652, 1.624, 5.076], [7.326, 0.824, 8.724], [2.509, 10.024, 5.031], [3.796, 0.251, 1.99], [0.824, 4.434, 2.81], [8.88, 6.063, 3.116], [9.711, 6.265, 6.901], [6.273, 2.656, 0.996], [5.556, 7.111, 9.147], [10.119, 8.981, 5.108], [7.999, 8.878, 7.931], [4.968, 8.209, 6.203], [0.889, 1.803, 10.919], [0.701, 7.88, 2.516], [3.203, 4.389, 0.815], [9.514, 6.637, 10.41], [4.318, 4.707, 6.877], [7.689, 3.993, 5.903], [9.257, 2.524, 1.885], [2.421, 9.877, 10.476], [1.521, 4.54, 8.71], [6.279, 9.772, 0.422], [0.092, 10.897, 7.861], [7.276, 4.228, 9.375], [2.058, 7.822, 7.427], [4.088, 2.033, 9.442]], "W": [[2.84, 2.524, 4.505], [9.895, 10.13, 0.331], [5.593, 6.5, 1.735], [6.816, 10.294, 3.914]], "Zn": [[10.005, 3.033, 7.823], [1.736, 6.821, 10.686], [5.145, 0.806, 6.424], [3.103, 6.238, 4.493]]}}, "structure_relaxed_by_dft": {"cubic_cell_side_angstrom": 10.959, "positions_angstrom": {"O": [[1.878, 8.314, 0.966], [6.962, 10.426, 7.302], [6.515, 0.684, 4.947], [1.613, 5.53, 1.294], [6.527, 7.602, 7.391], [0.876, 9.196, 4.121], [2.938, 8.005, 5.541], [9.869, 1.086, 0.386], [10.072, 10.712, 6.033], [3.413, 9.793, 3.275], [1.257, 6.265, 3.721], [6.716, 8.724, 9.722], [5.563, 5.227, 8.448], [0.213, 5.861, 9.726], [2.901, 5.376, 10.0], [1.577, 9.832, 6.977], [3.238, 3.411, 8.095], [0.343, 2.958, 9.364], [2.66, 3.543, 2.643], [9.947, 1.324, 3.286], [4.856, 6.816, 0.048], [10.898, 4.684, 7.277], [2.483, 5.818, 7.38], [4.087, 8.012, 8.087], [6.166, 8.801, 4.616], [5.831, 3.499, 6.147], [4.267, 10.122, 6.074], [3.296, 4.277, 5.083], [4.256, 9.807, 0.421], [4.564, 1.625, 0.762], [5.489, 1.452, 8.162], [7.506, 6.008, 10.283], [1.654, 0.887, 4.617], [3.561, 1.919, 5.997], [8.571, 9.965, 3.873], [9.728, 4.288, 3.001], [5.973, 10.671, 2.289], [8.19, 2.554, 8.587], [0.497, 10.801, 9.901], [9.045, 2.624, 5.898], [1.758, 8.333, 9.326], [4.211, 6.719, 2.804], [6.985, 5.731, 2.693], [9.858, 6.58, 1.382], [9.128, 7.309, 8.525], [8.648, 5.581, 5.126], [7.376, 2.172, 2.519], [8.692, 8.104, 6.159], [4.848, 6.264, 5.669], [8.047, 3.472, 0.298], [9.146, 10.486, 8.802], [6.434, 8.093, 1.667], [0.213, 3.067, 1.351], [5.142, 4.513, 1.382], [8.2, 4.914, 7.616], [5.636, 3.226, 10.081], [10.75, 9.709, 1.79], [4.036, 1.605, 3.474], [6.769, 0.622, 10.618], [1.995, 0.353, 0.972], [8.252, 9.85, 0.925], [2.946, 0.395, 9.229], [10.147, 8.535, 10.437], [0.948, 3.215, 4.515], [0.339, 1.719, 7.054], [0.222, 7.576, 6.486], [2.617, 2.838, 10.664], [9.893, 7.645, 3.608]], "Sn": [[10.632, 1.619, 5.07], [7.312, 0.802, 8.722], [2.523, 10.02, 5.034], [3.793, 0.239, 1.988], [0.825, 4.435, 2.813], [8.859, 6.06, 3.101], [9.692, 6.254, 6.881], [6.271, 2.621, 0.96], [5.574, 7.099, 9.141], [10.105, 8.966, 5.099], [8.002, 8.865, 7.92], [4.98, 8.209, 6.206], [0.886, 1.796, 10.907], [0.743, 7.887, 2.538], [3.194, 4.395, 0.812], [9.476, 6.612, 10.389], [4.299, 4.706, 6.869], [7.663, 3.988, 5.887], [9.252, 2.526, 1.865], [2.412, 9.851, 10.464], [1.506, 4.529, 8.691], [6.277, 9.756, 0.43], [0.111, 10.888, 7.857], [7.235, 4.221, 9.346], [2.065, 7.809, 7.415], [4.053, 2.025, 9.419]], "W": [[2.838, 2.521, 4.505], [9.889, 10.104, 0.325], [5.565, 6.486, 1.728], [6.839, 10.292, 3.894]], "Zn": [[9.972, 3.022, 7.816], [1.718, 6.818, 10.662], [5.162, 0.826, 6.398], [3.124, 6.241, 4.49]]}}, "run_times": ["melt and quench on the learned potential PET-MAD-S 1.6 (with VASP's single points, to correct its pressure), 6 runs (98 to 102 atoms): 2,292 to 5,121 s each on 16 vCPUs (AMD EPYC, Intel Xeon).", "r²SCAN+rVV10 relaxation in VASP, 6 runs (98 to 102 atoms): 1,046 to 6,077 s each on 16 vCPUs (AMD EPYC, Intel Xeon).", "r²SCAN response to a field in VASP, 4 runs (98 to 102 atoms): 1,346 to 3,863 s each on 16 vCPUs (AMD EPYC, Intel Xeon).", "r²SCAN+rVV10 force constants in VASP, 4 runs (98 to 102 atoms): 1,417 to 2,153 s each on 16 vCPUs (AMD EPYC, Intel Xeon).", "r²SCAN+rVV10 elastic constants in VASP, with no result: 2,990 s on 16 vCPUs (AMD EPYC).", "HSE06 levels in VASP, 4 runs (98 to 102 atoms): 246 to 500 s each on 16 vCPUs (AMD EPYC, Intel Xeon).", "r²SCAN optical spectrum in VASP, 4 runs (98 to 102 atoms): 2,018 to 2,637 s each on 16 vCPUs (AMD EPYC).", "r²SCAN+rVV10 elastic constants in VASP, 5 runs (98 to 102 atoms): 2,307 to 3,503 s each on 16 vCPUs (AMD EPYC).", "r²SCAN response to a field in VASP (again, by damped steps, as the Born charges had missed their sum rule) (100 atoms): 5,042 s on 16 vCPUs (AMD EPYC)."]}